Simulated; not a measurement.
{"formula": "MgCoTi(PO4)3", "space_group": "R3c", "property": "refractive index and optical absorption", "method": {"name": "r²SCAN+U by independent particles, moved to HSE06's gap, without excitons, local fields, phonons or spin–orbit coupling", "program": "dft", "known_error": "We have no test on magnets, and in our tests on 54 other crystals with direct gaps over 1.2 eV, it missed the refractive index measured below the gap by 3% on average."}, "notes": ["In a magnet one shift for all transitions is crude, and those within an ion's own shell, which colour many such crystals, are missing.", "The onsets share the error of HSE06's gap. In our tests on 44 magnetic insulators of 3d metals, HSE06 missed the measured gap, mostly an edge of absorption, by 0.7 eV on average, and was usually too wide.", "The remaining notes are on the crystal's structure and ground state.", "In our tests on oxides, the gap in r²SCAN with a U missed measured ones by 0.5 eV on average, and was about as often too wide as too narrow.", "r²SCAN+U can choose the wrong magnetic order, or give one to a crystal that really has none."], "structure": {"cell": {"a": 8.545, "c": 20.336}, "sites": [["Mg", "6a", 0, 0, -0.0002], ["Co", "6a", 0, 0, 0.1407], ["Ti", "6a", 0, 0, 0.3527], ["P", "18b", -0.0009, 0.2947, 0.2453], ["O", "18b", 0.0037, 0.191, 0.3068], ["O", "18b", 0.0191, 0.1822, 0.922], ["O", "18b", 0.1426, 0.4636, 0.8504], ["O", "18b", 0.1661, 0.4826, 0.2384]], "relaxed_in": "r²SCAN+U (U = 2.3 eV on Co and 1.4 eV on Ti)", "starting_structure": "a calculated one from the Materials Project"}, "values": {"refractive_index_at_long_wavelengths": 1.83, "electronic_permittivity": 3.36, "refractive_index_at_589_nm": 1.91, "refractive_index_at_589_nm_by_polarisation": {"across c": 1.92, "along c": 1.89}, "birefringence_at_long_wavelengths": 0.013, "birefringence_at_589_nm": 0.028, "abbe_number": 11, "onset_of_direct_absorption_at_1_per_μm_eV": 3.08, "onset_above_band_gap_eV": 0.04, "onset_of_direct_absorption_at_10_per_μm_eV": 3.21, "direct_absorption_at_589_nm_per_μm": 0, "efficiency_of_an_ideal_solar_cell_0.5_μm_thick_by_direct_absorption_percent": 3.7}, "ground_state": {"method": "r²SCAN+U", "program": "dft", "energy_above_hull_meV_per_atom": 25, "magnetic_order": "antiferromagnetic", "kind_of_order_is_decided_in_this_method": false}, "notes_on_the_results": {"notes": ["Every transition is moved up by 1.35 eV, which makes the least direct gap 3.05 eV, as in HSE06. That is also its band gap, to within 0.02 eV.", "The transition across r²SCAN+U's least direct gap, at Γ, is weak: its Kane energy 2|p|²/m is 0.03 eV, as a mean over polarisations (0.04 across c and 0.00 along c). That is summed over the 2 transitions within about 0.03 eV of the lowest. No transition at that point up to 3.0 eV higher has a mean Kane energy of 1 eV.", "Some polarisation reaches 1 per μm at 3.07 eV, and at 3.16 eV all of them do, a spread of 0.09 eV. By axis, it is first reached at 3.07 eV across c and 3.16 eV along c.", "Up to 10 eV, the mean ε₂, smoothed by 0.1 eV, has peaks of 2.4 at 3.3 eV, 3.4 at 5.3 eV, 1.7 at 6.5 eV and 1.7 at 8.5 eV.", "Sunlight (AM1.5G) offers 1.7 mA/cm² above the band gap of 3.04 eV, of which a film 500 nm thick on a mirror, with no reflection at its front, absorbs 1.5. With only the radiative loss of a perfect absorber with that gap, a film's efficiency would be 3.7%."]}, "run_times": {"this_property": ["HSE06 single point with band energies (36 atoms, 16 k-points, bands at 3 k-points, spin-polarised): 2.8 min on 16 vCPUs (Intel Xeon 6975P-C).", "r²SCAN+U single point with independent-particle optics (36 atoms, 98 k-points, 243 bands, k·p interpolation between the k-points, spin-polarised): 2.3 min on 16 vCPUs (Intel Xeon).", "r²SCAN+U single point with independent-particle optics (36 atoms, 98 k-points, 1 k-point for the optics, 69 empty bands, spin-polarised): 59 s on 16 vCPUs (AMD EPYC).", "Together these used 97 vCPU-minutes."]}}